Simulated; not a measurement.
{"formula": "LaAmI4", "space_group": "C2/c", "property": "refractive index and optical absorption", "method": {"name": "r²SCAN+rVV10 by independent particles, moved to HSE06's gap, without excitons, local fields, phonons or spin–orbit coupling", "program": "dft", "known_error": "We have no test on magnets, and in our tests on 54 other crystals with direct gaps over 1.2 eV, it missed the refractive index measured below the gap by 3% on average."}, "notes": ["Spin–orbit coupling, which is left out, may change the gap and this spectrum.", "The onsets share the error of HSE06's gap. We have no test on such magnets, and in our tests on four magnetic dioxides of actinides HSE06 missed the measured gap by 0.3 eV on average.", "The remaining notes are on the crystal's structure and ground state.", "Nearly all the compounds of Am from which the hull is built are copies of like elements' compounds, so a missing competing phase is likelier than usual.", "In our tests against measurement, r²SCAN bound trivalent americium too weakly, by about 0.8 eV for each Am atom, and tetravalent by 0.4. So it can make americium divalent where it really isn't.", "r²SCAN puts the filled 5f levels of americium too high and the empty ones too low, so the real gap may be much wider than r²SCAN's, as it was by 1.5 to 2 eV in our tests of three dioxides.", "The ground state's band edges weren't searched for again with spin–orbit coupling, so its gap with that may be too wide. The ground state's two gaps alone don't show whether spin–orbit coupling has inverted the bands.", "r²SCAN+rVV10 can choose the wrong magnetic order, or give one to a crystal that really has none."], "caution": "Some of these results are doubtful; see the notes after them.", "values": {"refractive_index_at_long_wavelengths": 3.23, "electronic_permittivity": 10.4, "refractive_index_at_589_nm": 2.24, "refractive_index_at_589_nm_by_polarisation": {"along c": 1.83, "nearly perpendicular to the bc plane": 2.38, "along b": 2.56}, "birefringence_at_long_wavelengths": 1.844, "birefringence_at_589_nm": 0.73, "abbe_number": null, "onset_of_direct_absorption_at_1_per_μm_eV": 0.58, "onset_above_band_gap_eV": 0.02, "onset_of_direct_absorption_at_10_per_μm_eV": 0.69, "direct_absorption_at_589_nm_per_μm": 17, "efficiency_of_an_ideal_solar_cell_0.5_μm_thick_by_direct_absorption_percent": 16.9}, "structure": {"cell": {"a": 10.172, "b": 14.69, "c": 7.461, "beta": 125.39}, "sites": [["La", "4e", 0, 0.0002, 0.25], ["Am", "4e", 0, 0.634, 0.25], ["I", "8f", 0.1249, 0.1811, 0.0924], ["I", "8f", 0.1903, 0.4378, 0.2591]], "relaxed_in": "r²SCAN+rVV10", "starting_structure": "a guess, made by putting other elements into another crystal's structure, with its cell estimated from like compounds, by learned potentials and a fit to DFT's volumes"}, "ground_state": {"method": "r²SCAN+rVV10", "program": "dft", "energy_above_hull_meV_per_atom": 0, "magnetic_order": "antiferromagnetic"}, "notes_on_the_results": {"notes": ["Every transition is moved up by 0.14 eV, which makes the least direct gap 0.55 eV, as in HSE06. That is also its band gap.", "The transition across r²SCAN+rVV10's least direct gap is weak: its Kane energy 2|p|²/m is 0.26 eV, as a mean over polarisations. The first transition at that point whose mean Kane energy is 1 eV or more lies 0.26 eV higher.", "Some polarisation reaches 1 per μm at 0.55 eV, and at 0.83 eV all of them do, a spread of 0.27 eV. The first polarisation lies nearly perpendicular to the ab plane and the last along b, 90° apart.", "Up to 8 eV, the mean ε₂, smoothed by 0.1 eV, has peaks of 13 at 0.8 eV, 3.6 at 2.0 eV and 8.5 at 6.2 eV.", "Light of 589 nm lies above the direct gap, so the index there is the real part of a complex one, which we haven't tested and which can change fast with the wavelength. The mean index doesn't rise from 656 nm to 486, where it is 2.43 and 2.05, so it has no Abbe number.", "Sunlight (AM1.5G) offers 64.7 mA/cm² above the band gap of 0.55 eV, of which a film 500 nm thick on a mirror, with no reflection at its front, absorbs 63.5. With only the radiative loss of a perfect absorber with that gap, a film's efficiency would be 16.9%.", "In a magnet one shift for all transitions is crude, and those within an ion's own shell, which colour many such crystals, are missing. With Am, spin–orbit coupling could lower the edge by anything from almost nothing to about 1.2 eV, and no value from this spectrum is corrected for that. If p, d or f levels of Am and I form a band edge, spin–orbit coupling mixes them, which can brighten a weak or forbidden transition, though not one that parity forbids, and can shrink the spread between polarisations. r²SCAN+rVV10 misplaces the f levels of La and Am, so the transitions from or to them are unreliable.", "Where absorption is strong near so narrow a direct gap, a small error in that gap changes the index greatly, even at long wavelengths. So the index, the permittivity and any birefringence may be far off."]}, "run_times": {"this_property": ["HSE06 single point with band energies, 2 runs (24 atoms, 8 k-points, bands at 4 k-points, spin-polarised): 16 to 17 min each on 32 vCPUs (AMD EPYC).", "PBEsol+U single point, 2 runs (24 atoms, 4 k-points, spin-polarised): 20 to 21 s each on 4 vCPUs (AMD EPYC).", "PBEsol+U search for the lowest filling of the orbitals (24 atoms, 4 k-points, spin-polarised, light settings): 30 s on 4 vCPUs (AMD EPYC).", "r²SCAN+rVV10 single point with independent-particle optics (24 atoms, 126 k-points, 248 empty bands, k·p interpolation between the k-points, spin-polarised): 2.7 h on 32 vCPUs (AMD EPYC).", "r²SCAN+rVV10 single point with independent-particle optics (24 atoms, 126 k-points, 1 k-point for the optics, 129 empty bands, spin-polarised): 22 min on 16 vCPUs (AMD EPYC).", "Together these used 109 vCPU-hours."]}}